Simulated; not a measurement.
{"formula": "VPd6Hg", "space_group": "P4/mmm", "property": "relaxed structure and formation energy", "method": {"name": "r²SCAN", "program": "dft", "known_error": "On magnetic metals in our tests, it missed measured formation enthalpies by 0.08 eV per atom and volumes by 2% on average. Its competing phases and elements may have used any of our builds. Put on one zero, their energies agreed within 0.13 meV per atom in nine of ten, but about one magnetic run in fifty ended in another state."}, "notes": ["A learned potential took the relaxation's first steps, and DFT finished it. No distortion of lower symmetry was looked for, except any that an order of spins or orbitals brings, so the crystal may be unstable against one.", "The values with spin–orbit coupling rest on a further run, with no atom moved and the spins started along c. All the others leave it out.", "The hull is built from a list of measured and predicted phases of these elements, in the same method. Most of those were relaxed by a learned potential and then loosely by DFT, which in a few left the potential's cell as it was.", "In our tests the cohesive energies of 22 transition metals missed by 0.4 eV per atom on average, and a compound carries its elements' errors in proportion.", "The states at the Fermi level are averaged over about 0.1 eV.", "A label such as Pd1 counts that element's sites, in the structure's order.", "Our list of phases has no other structure of this formula, so none was compared.", "r²SCAN can give a metal moments that are too large, or that the real one lacks, and can choose the wrong order."], "values": {"formation_energy_eV_per_atom": -0.253, "energy_above_hull_meV_per_atom": 0, "cohesive_energy_eV_per_atom": 3.97, "band_gap_eV": 0.0, "states_at_fermi_level_per_eV_per_atom": 0.61, "unenhanced_sommerfeld_coefficient_mJ_per_K2_per_mol_of_atoms": 1.45, "density_g_per_cm3": 12.08, "volume_Å3_per_atom": 15.29, "magnetic_order": "antiferromagnetic", "kind_of_order_is_decided_in_this_method": true, "net_moment_μB_per_formula_unit": 0.0, "formation_energy_with_spin_orbit_eV_per_atom": -0.261, "band_gap_with_spin_orbit_eV": 0.0, "states_at_fermi_level_with_spin_orbit_per_eV_per_atom": 0.62, "dimensions_of_bonding": 3, "is_polar": false, "nearest_neighbours_Å": {"Pd–Pd": 2.7, "V–Pd": 2.7, "Pd–Hg": 2.78}, "neighbours": {"V": "12 Pd (8 at 2.70 and 4 at 2.78 Å) [cuboctahedron]", "Pd1": "8 Pd at 2.70 Å and 4 V at 2.78 Å [cuboctahedron]", "Pd2": "4 Hg at 2.78 Å and 8 Pd at 2.89 Å [cuboctahedron]", "Pd3": "2 V at 2.70 Å, 8 Pd (2 at 2.70, 4 at 2.78 and 2 at 2.89 Å) and 2 Hg at 2.89 Å [cuboctahedron]", "Hg": "12 Pd (4 at 2.78 and 8 at 2.89 Å) [cuboctahedron]"}, "shortest_distances_of_other_pairs_Å": {"V–V": 3.93, "Hg–Hg": 3.93, "V–Hg": 3.97}, "lowest_mixture_of_other_formulas": [{"formula": "Pd2Hg", "space_group": "Pnma", "share_of_atoms": 0.375, "formation_energy_eV_per_atom": -0.203, "structure_is_by_analogy": true}, {"formula": "VPd5", "space_group": "Cmmm", "share_of_atoms": 0.375, "formation_energy_eV_per_atom": -0.224, "structure_is_from": "Alexandria"}, {"formula": "VPd3", "space_group": "I4/mmm", "share_of_atoms": 0.25, "formation_energy_eV_per_atom": -0.278, "structure_is_from": "the Materials Project"}], "energy_above_that_mixture_meV_per_atom": -23}, "structure": {"cell": {"a": 3.927, "c": 7.93}, "sites": [["V", "1a", 0, 0, 0], ["Pd", "1c", 0.5, 0.5, 0], ["Pd", "1d", 0.5, 0.5, 0.5], ["Pd", "4i", 0, 0.5, 0.2334], ["Hg", "1b", 0, 0, 0.5]], "relaxed_in": "r²SCAN", "before_relaxation": {"source": "a calculated one from the Alexandria database", "space_group": "P4/mmm", "cell": {"a": 3.969, "c": 7.952}, "sites": [["V", "1a", 0, 0, 0], ["Pd", "1c", 0.5, 0.5, 0], ["Pd", "1d", 0.5, 0.5, 0.5], ["Pd", "4i", 0, 0.5, 0.2316], ["Hg", "1b", 0, 0, 0.5]]}}, "notes_on_the_results": {"notes": ["The formation energy is relative to bcc V, fcc Pd (ferromagnetic in r²SCAN, unlike the real metal; the moments lower that metal by about 10 meV per Pd atom) and solid Hg.", "The relaxed crystal is itself among the listed phases, one from Alexandria."]}, "run_times": {"relaxation_and_ground_state": ["The learned potential PET-OMat, first guess at the structure, which DFT may not use (8 atoms): 11 s on 4 vCPUs (AMD EPYC).", "r²SCAN single point, 10 runs: from 9 s (8 atoms, 294 k-points, light settings) to 57 s (8 atoms, 294 k-points, spin-polarised, light settings) on 4 vCPUs (Intel Xeon), summing to 5.0 min.", "r²SCAN single point, 3 runs (16 atoms, spin-polarised): from 10 s (150 k-points, light settings) to 42 s (392 k-points) on 16 vCPUs (Intel Xeon), summing to 79 s.", "r²SCAN relaxation, 4 runs (spin-polarised): from 13 s (8 atoms, 294 k-points, 5 steps) to 29 s (8 atoms, 810 k-points, 4 steps) on 16 vCPUs (Intel Xeon), summing to 78 s.", "r²SCAN single point with band energies (16 atoms, 392 k-points, bands at 99 k-points, spin-polarised): 83 s on 16 vCPUs (Intel Xeon).", "r²SCAN single point with density of states (16 atoms, 72 k-points, 576-point k-mesh for the density of states, spin-polarised): 37 s on 16 vCPUs (Intel Xeon).", "r²SCAN+SOC single point with density of states (16 atoms, 72 k-points, 576-point k-mesh for the density of states): 1.7 min on 16 vCPUs (Intel Xeon).", "Together these used 2.0 vCPU-hours."]}}